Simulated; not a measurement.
{"material": "amorphous Ta₇₅N₂₅", "nominal_atomic_percent": {"N": 25, "Ta": 75}, "how_its_cells_were_made": "The learned potential PET-MAD-S 1.6 cooled 6 melts of about 100 atoms (starting temperature 4400 to 4500 K) at 97 to 890 K/ps, with its pressure corrected to DFT's, to 45% of their starting temperature, and then to 300 K in a few ps. VASP, in r²SCAN at one k-point, without spin, then relaxed each glass's atoms and volume at 0 K. Springs keep nitrogen atoms from pairing while a cell is hot, so a real melt might lose that nitrogen as gas. So fast a quench leaves more disorder than a real glass has, and the composition may really crystallise or unmix.", "cell": "Number 6 of 6. One cell's values scatter about the glass's.", "atoms_in_the_cell": {"N": 25, "Ta": 75}, "structure": {"method": "A learned potential's quench, relaxed in r²SCAN by VASP.", "cubic_cell_side_angstrom": 11.475, "positions_angstrom": {"N": [[9.46, 10.98, 8.6], [1.94, 4.12, 10.24], [1.44, 6.91, 7.25], [5.34, 4.15, 6.62], [8.5, 2.61, 8.88], [3.65, 7.39, 8.66], [3.64, 6.75, 1.33], [7.31, 9.27, 7.2], [10.82, 9.72, 6.11], [6.34, 1.37, 7.69], [2.04, 10.08, 8.51], [0.9, 0.47, 6.2], [9.74, 2.06, 5.55], [8.23, 3.83, 0.16], [0.39, 3.69, 4.08], [10.93, 8.36, 9.02], [6.24, 6.05, 4.35], [7.36, 2.89, 4.19], [11.16, 6.94, 1.12], [0.77, 1.18, 9.25], [6.16, 7.62, 2.28], [7.91, 10.02, 0.86], [0.48, 6.53, 4.34], [3.36, 2.3, 8.7], [7.08, 11.46, 3.46]], "Ta": [[4.35, 3.87, 9.89], [9.05, 0.77, 3.89], [8.21, 5.95, 7.97], [10.11, 1.54, 9.43], [4.35, 8.84, 1.6], [5.2, 7.98, 4.15], [7.2, 9.41, 2.7], [4.63, 0.26, 0.71], [1.81, 10.49, 2.04], [4.44, 5.31, 5.1], [2.82, 9.48, 4.5], [9.42, 8.22, 1.44], [0.57, 8.13, 5.74], [9.35, 5.4, 1.02], [11.37, 9.16, 11.26], [6.9, 8.19, 8.97], [7.4, 11.09, 8.22], [1.91, 7.61, 0.66], [7.27, 7.52, 5.9], [10.29, 10.79, 1.96], [3.41, 3.27, 6.86], [4.98, 3.03, 1.12], [9.49, 9.06, 4.4], [9.51, 2.07, 0.93], [6.1, 10.13, 10.76], [7.22, 4.65, 5.61], [10.04, 0.2, 6.57], [2.42, 5.59, 8.75], [0.49, 2.41, 5.78], [4.09, 9.59, 8.61], [0.33, 5.77, 10.83], [0.3, 10.82, 4.51], [9.03, 10.73, 10.77], [4.46, 7.23, 10.61], [7.41, 3.57, 2.2], [6.75, 3.45, 8.21], [2.53, 3.72, 3.65], [0.05, 10.54, 8.97], [9.55, 4.28, 9.88], [2.82, 10.19, 10.87], [0.7, 3.32, 8.59], [0.23, 5.29, 2.58], [7.4, 10.56, 5.34], [1.61, 8.12, 9.2], [7.25, 0.55, 1.54], [7.96, 6.52, 3.24], [2.51, 1.95, 10.62], [3.3, 7.41, 6.48], [0.42, 3.32, 0.43], [9.34, 7.33, 10.07], [4.95, 11.08, 3.54], [11.04, 6.22, 8.02], [5.24, 5.7, 2.23], [2.85, 4.87, 0.66], [6.99, 7.68, 0.4], [2.6, 6.75, 3.5], [7.56, 1.83, 6.02], [9.94, 6.26, 5.28], [0.26, 8.21, 2.88], [5.21, 2.52, 4.11], [9.6, 3.67, 4.05], [1.26, 5.13, 5.88], [2.78, 1.64, 1.97], [6.76, 5.17, 10.73], [2.63, 0.93, 4.75], [2.28, 0.59, 7.83], [5.27, 9.44, 6.37], [4.93, 0.93, 9.3], [9.42, 8.79, 7.42], [5.24, 5.92, 7.96], [7.26, 2.15, 10.69], [0.37, 0.51, 0.04], [9.68, 3.66, 7.1], [4.94, 0.63, 6.32], [0.28, 1.81, 2.81]]}}, "density": {"method": "The volume that VASP's r²SCAN gave after the learned potential's quench.", "known_error": "Against 31 measured amorphous metals it was 3% high on average, and its root-mean-square error in a change was 9%.", "g_per_cm3": 15.3}, "resistivity": {"method": "Calculated by the Kubo–Greenwood formula, in r²SCAN without spin, by our plane-wave PAW DFT code, at 500 eV on a shifted 3×3×3 mesh. The formula's delta function is broadened to a half-width of 0.1 eV at 1/e of its height. The conductivity is averaged over the axes. The structure is VASP's relaxed one, with no thermal motion, so the temperature enters only by the Fermi function. Spin–orbit coupling, localisation beyond the cell, and a real sample's impurities, voids and surfaces are left out.", "known_error": "It narrowly missed our bar on 93 measured amorphous metals with under 40% of Mn, Fe and Co. It was about 10% low on average, and the root-mean-square error of the logarithm was 26% (32% among films), against 53% for one constant. By a split made afterwards, the 71 that are based on transition metals give 21% against 28%, with 83% of clearly different pairs in the right order, where our bar is 85%. All ten that measure over 300 µΩ cm came out at 0.4 to 0.7 of that. Only one of the 93 held nitrogen, and none was a boride or phosphide of an early transition metal.", "at_300_k_microohm_cm": 199.0, "at_other_broadenings_microohm_cm": {"0.05 eV": 228.0, "0.2 eV": 196.0, "0.4 eV": 184.0}, "notes_on_the_results": {"cautions": ["Among the checked alloys that were calculated at 100 to 200 µΩ cm, one constant did as well as this method (22%), so a small difference from another such alloy may not be real."]}}, "density_of_states": {"method": "Our sums over the same levels, in r²SCAN without spin, by our plane-wave PAW DFT code, each broadened by exp(−x²/s²) with s = 0.15 eV, and counting both spins.", "known_error": "It wasn't checked against measurements. A measured Sommerfeld coefficient is larger than the bare one, by the electrons' coupling to vibrations and spins.", "at_the_fermi_level_per_ev_and_atom": 0.5}, "run_times": ["r²SCAN ground state and Kubo–Greenwood sums in our DFT code (100 atoms): 226 s on 16 vCPUs (AMD EPYC)."]}